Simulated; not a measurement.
{"formula": "CoVSe3", "space_group": "Ama2", "property": "magnetic ground state among collinear orders", "method": {"name": "r²SCAN+rVV10", "program": "dft", "known_error": "On insulators without a U in our tests, it told rightly whether a magnet has a net moment or is an antiferromagnet in 124 of 135, missed measured ordered moments by 0.4 μB on average, and gave an order to 9 of 22 that really have none. Its competing phases and elements may have used any of our builds. Put on one zero, their energies agreed within 0.13 meV per atom in nine of ten, but about one magnetic run in fifty ended in another state."}, "notes": ["The moments are spins alone, and a site's is that within a sphere whose radius is about 0.4 of its atom's shortest bond.", "A label such as Se1 counts that element's sites, in the structure's order.", "r²SCAN's large moments can open a gap in a chalcogenide or pnictide of Fe, Co or Ni that is really a metal, as FeSe is, though a real gap may also be over twice as wide."], "caution": "Some of these results are doubtful; see the notes after them.", "values": {"magnetic_order": "antiferromagnetic", "kind_of_order_is_decided_in_this_method": true, "net_moment_μB_per_formula_unit": 0.0, "site_moments_μB": {"Co": [1.92, -1.92], "V": [1.12, -1.12], "Se1": [0.07, -0.07], "Se3": [0.04, -0.04]}, "list_of_orders": [{"order": "the ground state's order (spins opposed in half of the Co–V pairs at 2.81 Å, half at 4.26 Å, all at 4.29 Å, half of the V–V pairs at 4.81 Å, none of the Co–Co pairs at 5.80 Å and all of the Co–V pairs at 6.73 Å)", "energy_meV_per_magnetic_atom": -68}, {"order": "spins opposed in half of the Co–V pairs at 2.81 Å, half at 4.26 Å, all at 4.29 Å, half of the V–V pairs at 4.81 Å, none of the Co–Co pairs at 5.80 Å and none of the Co–V pairs at 6.73 Å", "energy_meV_per_magnetic_atom": -67}, {"order": "spins opposed in half of the Co–V pairs at 2.81 Å, half at 4.26 Å, all at 4.29 Å, half of the V–V pairs at 4.81 Å, all of the Co–Co pairs at 5.80 Å and half of the Co–V pairs at 6.73 Å", "energy_meV_per_magnetic_atom": -49}, {"order": "spins opposed in all of the Co–V pairs at 2.81 Å, all at 4.26 Å, none at 4.29 Å, all of the V–V pairs at 4.81 Å, none of the Co–Co pairs at 5.80 Å and none of the Co–V pairs at 6.73 Å", "energy_meV_per_magnetic_atom": -33}, {"order": "Co opposed to V (spins opposed in all of the Co–V pairs at 2.81 Å, all at 4.26 Å, all at 4.29 Å, none of the V–V pairs at 4.81 Å, none of the Co–Co pairs at 5.80 Å and all of the Co–V pairs at 6.73 Å)", "energy_meV_per_magnetic_atom": -17.9}, {"order": "parallel spins (1.4 μB on V)", "energy_meV_per_magnetic_atom": 0}]}, "structure": {"cell": {"a": 3.577, "b": 21.245, "c": 5.803}, "sites": [["Co", "4b", 0.25, 0.1323, 0], ["V", "4b", 0.25, 0.3299, 0.1521], ["Se", "4b", 0.25, 0.1255, 0.3941], ["Se", "4b", 0.25, 0.2334, 0.845], ["Se", "4b", 0.25, 0.4268, 0.3669]], "relaxed_in": "r²SCAN+rVV10", "starting_structure": "a calculated one from the Alexandria database"}, "ground_state": {"method": "r²SCAN+rVV10", "program": "dft", "energy_above_hull_meV_per_atom": 148}, "notes_on_the_results": {"notes": ["By their coarse meshes of k-points, the list's energies can be several meV off.", "Spins are opposed in half of the Co–V pairs at 2.81 Å and in all of the Co–Co pairs at 3.58 Å.", "This is the lowest state found from 27 collinear starts. The list's distances and energies, per Co or V atom, are from rougher runs with fewer k-points, on one structure close to the final one. With the two compared states relaxed and with the full k-points, this state lies 30 meV per Co or V atom below the state that parallel spins led to. Some spins of a parallel start turned over by themselves, so there is no relaxed parallel state to compare with. The list leaves out further states, from −47 up.", "In its magnetic order, a distortion strains the crystal by up to 0.6% and shifts atoms by up to 0.04 Å, which is averaged out in the structure that is given."]}}